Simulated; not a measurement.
{"formula": "SnSe", "space_group": "Pnma", "property": "point defect", "of": {"defect": "In on Sn's site"}, "method": {"name": "r²SCAN+rVV10 supercell at one k-point, searched from several starting structures in PBEsol, corrected for its size, and set against HSE06's band edges", "program": "VASP 6.6.1, with our DFT code for the band edges and the permittivity, and pydefect 0.10.1 for the correction"}, "notes": ["Charges from +1 to −1 were calculated, in a supercell of 48 atoms whose images lie 10.0 Å apart. There, at one mean-value k-point, away from Γ, VASP relaxed nine defect structures with PBEsol, and then, with r²SCAN+rVV10, the best at each charge that the defect held. A relaxation stops, often at its first step in the second functional, once it is predicted to gain under 4 meV more in the first or 8 meV in the second, and that gain is counted. One that runs out of steps may have up to 50 meV left. The size correction (after Kumagai and Oba) uses a static permittivity of 26 to 37 by axis."], "caution": "Some of these results are doubtful; see the notes after them.", "structure": {"cell": {"a": 11.528, "b": 4.121, "c": 4.577}, "sites": [["Sn", "4c", 0.1179, 0.25, 0.1162], ["Se", "4c", 0.3536, 0.25, 0.0145]], "relaxed_in": "r²SCAN+rVV10", "starting_structure": "a calculated one from the Open Quantum Materials Database"}, "values": {"host_band_gap_eV": 1.04, "stable_charges": [1, 0, -1], "transition_levels": [{"charges": "+1/0", "above_valence_band_eV": 0.26, "below_conduction_band_eV": 0.78}, {"charges": "0/-1", "above_valence_band_eV": 0.32, "below_conduction_band_eV": 0.72}], "formation_energy_with_fermi_level_at_valence_band_top_eV": {"+1": 0.4, "0": 0.66, "-1": 0.99}, "formation_energy_with_fermi_level_in_mid_gap_eV": 0.46, "growth_for_these_energies": {"favours_the_defect": "most", "chemical_potentials_from_elements_at_0_K_eV": {"In": -0.35, "Sn": 0.0}, "in_equilibrium_with": ["solid InSe from the Materials Project"]}, "unpaired_electrons": {"+1": 0, "0": 1, "-1": 0}, "capture_of_a_carrier": {"charge_before": 0, "captures": "electron", "zero_phonon_line_eV": 0.72, "relaxation_energy_eV": 0.24, "mean_phonon_energy_meV": 17, "huang_rhys_factor": 14.7, "classical_barrier_to_nonradiative_capture_eV": 0.23, "emission_peak_if_radiative_eV": 0.47, "emission_width_at_300_K_eV": 0.27}}, "ground_state": {"method": "r²SCAN+rVV10", "program": "our DFT code", "energy_above_hull_meV_per_atom": 0, "magnetic_order": "none"}, "notes_on_the_results": {"notes": ["Aligned by the mean electrostatic potential, HSE06's valence-band top lies 0.12 eV below r²SCAN+rVV10's, and its conduction-band bottom 0.06 eV above r²SCAN+rVV10's, whose gap is 0.87 eV with the supercell's settings. These values leave out spin–orbit coupling, which narrows the ground state's gap by 0.03 eV. Unless it is said below, a deep level stays put while those edges move, so its depth changes by that edge's shift.", "At a charge of −1, it has 6 Se at 2.90 to 3.47 Å and 2 Sn at 3.32 to 3.49 Å, where Sn had 6 Se at 2.76 to 3.48 Å and 1 Sn at 3.57 Å. At a charge of 0, with one unpaired electron and 31% of the atoms' spin on one In, it has 3 Se at 2.75 to 2.78 Å, where Sn had 3 Se at 2.77 Å. At a charge of +1, it has 4 Se at 2.63 to 3.15 Å, where Sn had 3 Se at 2.77 Å, and lies 0.4 Å off the site.", "At a charge of 0 the defect can capture an electron from the conduction-band bottom, which frees 0.72 eV. The atoms then move, by 3.8 amu^½ Å in mass-weighted distance, and give 0.24 eV to phonons, so the emission peaks at 0.47 eV. Of that relaxation, 0.05 eV is the correction for the cell's size, mostly for the ions' polarisation beyond it. The motion and its forces are only those within the cell. By the forces that set off that motion, the phonons' mean energy is 17 meV, and so the Huang–Rhys factor is 15. That makes the band 0.15 eV wide at half its height in the cold, and 0.27 eV at 300 K. The two states' parabolas cross 0.23 eV up, which is the classical barrier to capture without light. Any error in HSE06's gap passes into these energies. Stiff modes rule the phonons' mean energy, so the Huang–Rhys factor is a lower bound. In our tests in GaN, this method's emission peaks were 0.15 to 0.9 eV too low.", "With the Fermi level less than 0.06 eV below the conduction-band bottom its energy is below zero, so it would form until it had pushed the Fermi level back.", "The charge 0 is stable by only 0.03 eV, which is within this method's error, so it may not be stable at all. Only the nearest neighbours are listed, so longer bonds may be left out.", "The remaining notes are on the crystal's structure and ground state.", "The crystal's relaxation began in space group Pmc2_1 with 8 atoms in the primitive cell, and ended within 0.03 Å of the higher symmetry of space group Pnma.", "At its size, the gap in r²SCAN+rVV10 is typically 20 to 40% too narrow, by our tests, and can be under half the real one."], "on_the_method": {"known_error": "Twenty donors' levels were 0.15 eV from measured ones on average, but the seven deeper than 0.1 eV were 0.4 off and the worst 1.4; formation energies were 0.5 eV off for Schottky and Frenkel pairs, nearly all in halides, and a like calculation of neutral oxygen vacancies was 0.8 eV off."}}, "run_times": {"this_property": ["Our DFT code, r²SCAN single point, 2 runs (8 atoms): 8 s (48 k-points) and 13 s (192 k-points) on 4 vCPUs (AMD EPYC).", "Our DFT code, r²SCAN single point with band energies, 3 runs (8 atoms, 48 k-points): from 11 s (bands at 27 k-points) to 17 s (bands at 50 k-points) on 4 vCPUs (AMD EPYC), summing to 45 s.", "Our DFT code, HSE06 single point with band energies (8 atoms, 72 k-points, bands at 5 k-points): 94 s on 16 vCPUs (AMD EPYC).", "Our DFT code, r²SCAN single point with band energies (8 atoms, 96 k-points, bands at 4 k-points): 16 s on 4 vCPUs (Intel Xeon).", "Our DFT code, r²SCAN DFPT Γ-point phonons, permittivity and Born charges with their ground state (8 atoms, 100 k-points, 440-point k-mesh for the density and further k-points of its own for the field's response): 2.2 min on 16 vCPUs (AMD EPYC).", "pydefect, finite-size charge corrections, 10 runs: 2 to 3 s each on 4 vCPUs (AMD EPYC), summing to 27 s.", "Its runs, timed or not, include those on the perfect crystal, and any on an element, but not those behind its hull of competing phases."]}}